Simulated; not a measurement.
{"formula": "Cu3Sn4", "space_group": "C2/m", "property": "orbital make-up of the electronic states", "method": {"name": "r²SCAN, with Löwdin's projections of the states", "program": "our DFT code", "known_error": "In our tests on 61 crystals, our DFT code and VASP agreed within 0.05 eV on a centre and 1 point on a share nine times in ten, but another choice of orbitals often changes a share by 10 to 60% of itself, and typically moves a centre by 0.1 eV, or by 0.3 for an early metal's d and 0.7 for a metal's p."}, "notes": ["Our DFT code projects the states on free atoms' orbitals, made orthogonal by Löwdin's method, and our own script averages over energy, so counts and shares are approximate.", "A shell's centre is the mean energy of the middle 80% of its filled states, over all its element's atoms, and its marks are the means around their 10% and 90% points. Its count includes its share of the bonds, so a formally empty shell has one too.", "Energies are from the Fermi level, and states are counted down to −12 eV, or −17 for Sn 5s and Sn 5p. A shell may have gaps between its marks, so its centre is a mean and needn't be a level. Weight in a distant band can pull a mark far out, and the centre too.", "Densities of states are of both spins, and are converged to about 5%, except beside narrow peaks and in dips. Those at the Fermi level are averaged over about 0.1 eV, so beside a steep edge they take in its tail.", "The rest of the states lies in shells that aren't named, such as most elements' outer s, or in no orbital, as between the atoms. Most metals' empty p shells aren't projected on, so their neighbours' counts and shares take in part of that weight.", "These states are calculated without spin–orbit coupling, which would split Sn 5p.", "The remaining notes are on the crystal's structure and ground state.", "r²SCAN puts grey tin, the reference for Sn, about 0.1 eV per atom too far below white tin, the metal (against the real difference in Mehl et al., arXiv:2010.07168). So a metal's formation energy can be about 0.1 eV too high for each Sn atom, as our fit to measured intermetallics also finds, with a wide scatter. That changes its energy above the hull only where elemental Sn is a competing phase."], "structure": {"cell": {"a": 12.5, "b": 4.225, "c": 5.472, "beta": 107.55}, "sites": [["Cu", "2a", 0, 0, 0], ["Cu", "4i", 0.2135, 0, 0.3467], ["Sn", "4i", 0.1742, 0, 0.8187], ["Sn", "4i", 0.4345, 0, 0.6866]], "relaxed_in": "r²SCAN", "starting_structure": "a calculated one from the Alexandria database"}, "values": {"filled_shells": {"Cu 3d": {"electrons_per_atom": 9.7, "centre_eV": -3.64, "lower_mark_eV": -4.5, "upper_mark_eV": -2.7}, "Sn 5s": {"electrons_per_atom": 1.6, "centre_eV": -7.16, "lower_mark_eV": -10.2, "upper_mark_eV": -1.7}, "Sn 5p": {"electrons_per_atom": 2.7, "centre_eV": -3.57, "lower_mark_eV": -8.1, "upper_mark_eV": -0.8}}, "states_at_the_fermi_level_per_eV_per_atom": 0.33, "mean_states_per_eV_per_atom_in_ranges_from_the_fermi_level": {"−1.5 to 0 eV": 0.37, "−0.3 to 0 eV": 0.34, "0 to 0.3 eV": 0.33, "0 to 1.5 eV": 0.36}, "shares_at_the_fermi_level_percent": {"Sn 5p": 59, "Sn 5s": 18, "Cu 3d": 12, "the rest": 11}, "states_at_the_fermi_level_per_eV_per_atom_of_its_element": {"Cu 3d": 0.094, "Sn 5s": 0.1, "Sn 5p": 0.34}}, "ground_state": {"method": "r²SCAN", "program": "our DFT code", "energy_above_hull_meV_per_atom": 78, "magnetic_order": "none"}, "notes_on_the_results": {"notes": ["Within 1.5 eV of the Fermi level the density of states, per eV and atom and averaged over about 0.1 eV, is highest (0.47) at the lower end of that range. Within 1.5 eV of the Fermi level it is lowest (0.33) at the Fermi level."]}, "run_times": {"this_property": ["Our DFT code, r²SCAN single point with density of states (7 atoms, 567 k-points, 3,757-point k-mesh for the density of states): 41 s on 16 vCPUs (AMD EPYC)."]}}